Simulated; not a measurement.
{"formula": "BaAl2O4", "space_group": "P6_3", "property": "Raman spectrum", "method": {"name": "harmonic modes at Γ, from force constants, Born charges and Raman tensors by perturbation theory in r²SCAN, with Placzek's formula for a powder's areas at 532 nm and 300 K, off resonance", "program": "The DFT code, with our own scripts for the modes, their symmetries and their areas", "known_error": "In our tests on 40 insulators, half of 110 measured Raman lines were met within 1.4%, and nine in ten within 7%; the line of largest area was the one that is measured strongest in 8 of 10 crystals (whose spectra we took from memory), and no efficiency was set against a measured one."}, "notes": ["Strongest means of largest area. Widths aren't calculated, and a narrow line may stand taller.", "Only a few kinds of bond are examined in naming a mode's motion, so it may also stretch others.", "The remaining notes are on the crystal's structure and ground state.", "The gap in r²SCAN is typically 20 to 30% too narrow, by our tests."], "caution": "Some of these results are doubtful; see the notes after them.", "structure": {"cell": {"a": 10.458, "c": 8.789}, "sites": [["Ba", "2a", 0, 0, 0], ["Ba", "6c", 0.0077, 0.5009, 0.0121], ["Al", "2b", "1/3", "2/3", 0.2018], ["Al", "2b", "1/3", "2/3", 0.8009], ["Al", "6c", 0.1539, 0.3281, 0.7048], ["Al", "6c", 0.1552, 0.3311, 0.3181], ["O", "2b", "1/3", "2/3", 1.0013], ["O", "6c", -0.0031, 0.8197, 0.7342], ["O", "6c", -0.0004, 0.3136, 0.8006], ["O", "6c", 0.1112, 0.3212, 0.5114], ["O", "6c", 0.1818, 0.6846, 0.7439], ["O", "6c", 0.1792, 0.5009, 0.2565]], "relaxed_in": "r²SCAN", "starting_structure": "a measured one from the Crystallography Open Database"}, "values": {"lines_allowed_by_symmetry": 82, "strongest_line_cm-1": 420, "strongest_line_percent_of_area": 16, "strongest_line_efficiency_1e-9_per_cm_per_sr": 14, "total_efficiency_1e-9_per_cm_per_sr": 87, "lines": [{"frequency_cm-1": 44, "symmetry": "E2", "area_percent_of_strongest": null, "kinetic_energy_and_motion": "O 67%, Ba 24%"}, {"frequency_cm-1": 57, "symmetry": "E1", "area_percent_of_strongest": 33, "kinetic_energy_and_motion": "O 49%, Ba 44%"}, {"frequency_cm-1": 62, "symmetry": "A", "area_percent_of_strongest": 10, "kinetic_energy_and_motion": "Ba 69%, O 23%"}, {"frequency_cm-1": 66, "symmetry": "E2", "area_percent_of_strongest": 2, "kinetic_energy_and_motion": "Ba 65%, O 26%"}, {"frequency_cm-1": 70, "symmetry": "E2", "area_percent_of_strongest": 16, "kinetic_energy_and_motion": "Ba 96%"}, {"frequency_cm-1": 75, "symmetry": "A", "area_percent_of_strongest": 4, "kinetic_energy_and_motion": "Ba 84%"}, {"frequency_cm-1": 81, "symmetry": "A", "area_percent_of_strongest": 7, "kinetic_energy_and_motion": "Ba 97%"}, {"frequency_cm-1": 81, "symmetry": "E1", "area_percent_of_strongest": 3, "kinetic_energy_and_motion": "Ba 63%, O 29%"}, {"frequency_cm-1": 85, "symmetry": "E2", "area_percent_of_strongest": 28, "kinetic_energy_and_motion": "Ba 82%"}, {"frequency_cm-1": 86, "symmetry": "E1", "area_percent_of_strongest": 27, "kinetic_energy_and_motion": "Ba 71%, O 26%"}, {"frequency_cm-1": 90, "symmetry": "E2", "area_percent_of_strongest": 69, "kinetic_energy_and_motion": "Ba 57%, O 32%"}, {"frequency_cm-1": 100, "symmetry": "E1", "area_percent_of_strongest": 20, "kinetic_energy_and_motion": "Ba 66%, O 28%"}, {"frequency_cm-1": 101, "symmetry": "E2", "area_percent_of_strongest": 9, "kinetic_energy_and_motion": "Ba 61%, O 31%"}, {"frequency_cm-1": 113, "symmetry": "A", "area_percent_of_strongest": 2, "kinetic_energy_and_motion": "Ba 43%, O 38%, Al 18%"}, {"frequency_cm-1": 118, "symmetry": "E1", "area_percent_of_strongest": 4, "kinetic_energy_and_motion": "Ba 49%, O 41%"}, {"frequency_cm-1": 119, "symmetry": "A", "area_percent_of_strongest": 4, "kinetic_energy_and_motion": "O 47%, Ba 42%"}, {"frequency_cm-1": 134, "symmetry": "E1", "area_percent_of_strongest": 4, "kinetic_energy_and_motion": "O 62%, Al 23%, Ba 15%"}, {"frequency_cm-1": 147, "symmetry": "A", "area_percent_of_strongest": "<1", "kinetic_energy_and_motion": "O 70%, Al 26%"}, {"frequency_cm-1": 148, "symmetry": "E2", "area_percent_of_strongest": "<1", "kinetic_energy_and_motion": "O 65%, Al 28%"}, {"frequency_cm-1": 160, "symmetry": "E1", "area_percent_of_strongest": 6, "kinetic_energy_and_motion": "O 49%, Al 27%, Ba 25%"}, {"frequency_cm-1": 191, "symmetry": "A", "area_percent_of_strongest": 9, "kinetic_energy_and_motion": "O 73%, Al 26%"}, {"frequency_cm-1": 198, "symmetry": "E2", "area_percent_of_strongest": "<1", "kinetic_energy_and_motion": "O 75%, Al 23%"}, {"frequency_cm-1": 205, "symmetry": "E2", "area_percent_of_strongest": 11, "kinetic_energy_and_motion": "O 77%, Al 22%"}, {"frequency_cm-1": 208, "symmetry": "E1", "area_percent_of_strongest": 18, "kinetic_energy_and_motion": "O 75%, Al 23%"}, {"frequency_cm-1": 213, "symmetry": "A", "area_percent_of_strongest": 4, "kinetic_energy_and_motion": "O 79%, Al 16%"}, {"frequency_cm-1": 232, "symmetry": "E1", "area_percent_of_strongest": "<1", "kinetic_energy_and_motion": "O 79%, Al 20%"}, {"frequency_cm-1": 243, "symmetry": "E2", "area_percent_of_strongest": 58, "kinetic_energy_and_motion": "O 74%, Al 25%"}, {"frequency_cm-1": 249, "symmetry": "A", "area_percent_of_strongest": "<1", "kinetic_energy_and_motion": "O 71%, Al 29%"}, {"frequency_cm-1": 255, "symmetry": "E1", "area_percent_of_strongest": 1, "kinetic_energy_and_motion": "O 73%, Al 24%"}, {"frequency_cm-1": 262, "symmetry": "E2", "area_percent_of_strongest": 1, "kinetic_energy_and_motion": "O 71%, Al 28%"}, {"frequency_cm-1": 267, "symmetry": "E2", "area_percent_of_strongest": 12, "kinetic_energy_and_motion": "O 67%, Al 33%"}, {"frequency_cm-1": 277, "symmetry": "E1", "area_percent_of_strongest": 8, "kinetic_energy_and_motion": "O 72%, Al 26%"}, {"frequency_cm-1": 277, "symmetry": "A", "area_percent_of_strongest": "<1", "kinetic_energy_and_motion": "Al 56%, O 43%"}, {"frequency_cm-1": 288, "symmetry": "E2", "area_percent_of_strongest": 9, "kinetic_energy_and_motion": "O 62%, Al 37%"}, {"frequency_cm-1": 291, "symmetry": "E1", "area_percent_of_strongest": "<1", "kinetic_energy_and_motion": "O 63%, Al 36%"}, {"frequency_cm-1": 329, "symmetry": "A", "area_percent_of_strongest": 1, "kinetic_energy_and_motion": "O 77%, Al 23%"}, {"frequency_cm-1": 338, "symmetry": "E2", "area_percent_of_strongest": "<1", "kinetic_energy_and_motion": "O 77%, Al 23%"}, {"frequency_cm-1": 358, "symmetry": "E1", "area_percent_of_strongest": "<1", "kinetic_energy_and_motion": "O 81%, Al 18%"}, {"frequency_cm-1": 362, "symmetry": "E1", "area_percent_of_strongest": 2, "kinetic_energy_and_motion": "O 90%"}, {"frequency_cm-1": 367, "symmetry": "A", "area_percent_of_strongest": 20, "kinetic_energy_and_motion": "O 77%, Al 23%"}, {"frequency_cm-1": 367, "symmetry": "E2", "area_percent_of_strongest": "<1", "kinetic_energy_and_motion": "O 77%, Al 22%"}, {"frequency_cm-1": 375, "symmetry": "E2", "area_percent_of_strongest": 1, "kinetic_energy_and_motion": "O 74%, Al 25%"}, {"frequency_cm-1": 376, "symmetry": "A", "area_percent_of_strongest": "<1", "kinetic_energy_and_motion": "O 89%"}, {"frequency_cm-1": 388, "symmetry": "E2", "area_percent_of_strongest": 6, "kinetic_energy_and_motion": "O 77%, Al 22%"}, {"frequency_cm-1": 398, "symmetry": "A", "area_percent_of_strongest": 18, "kinetic_energy_and_motion": "O 72%, Al 28%"}, {"frequency_cm-1": 404, "symmetry": "E1", "area_percent_of_strongest": 3, "kinetic_energy_and_motion": "O 71%, Al 29%"}, {"frequency_cm-1": 406, "symmetry": "A", "area_percent_of_strongest": 3, "kinetic_energy_and_motion": "O 65%, Al 35%"}, {"frequency_cm-1": 414, "symmetry": "E1", "area_percent_of_strongest": 9, "kinetic_energy_and_motion": "O 61%, Al 38%"}, {"frequency_cm-1": 420, "symmetry": "A", "area_percent_of_strongest": 100, "kinetic_energy_and_motion": "O 84%, Al 16%"}, {"frequency_cm-1": 427, "symmetry": "E1", "area_percent_of_strongest": 10, "kinetic_energy_and_motion": "O 60%, Al 40%"}, {"frequency_cm-1": 429, "symmetry": "E2", "area_percent_of_strongest": "<1", "kinetic_energy_and_motion": "O 62%, Al 38%"}, {"frequency_cm-1": 457, "symmetry": "E1", "area_percent_of_strongest": 7, "kinetic_energy_and_motion": "O 66%, Al 34%"}, {"frequency_cm-1": 502, "symmetry": "A", "area_percent_of_strongest": "<1", "kinetic_energy_and_motion": "O 51%, Al 49%"}, {"frequency_cm-1": 512, "symmetry": "A", "area_percent_of_strongest": "<1", "kinetic_energy_and_motion": "Al 61%, O 39%"}, {"frequency_cm-1": 519, "symmetry": "E2", "area_percent_of_strongest": 1, "kinetic_energy_and_motion": "O 58%, Al 42%"}, {"frequency_cm-1": 533, "symmetry": "E2", "area_percent_of_strongest": 5, "kinetic_energy_and_motion": "Al 54%, O 45%"}, {"frequency_cm-1": 574, "symmetry": "A", "area_percent_of_strongest": 11, "kinetic_energy_and_motion": "Al 85%; stretches Al–O"}, {"frequency_cm-1": 604, "symmetry": "E1", "area_percent_of_strongest": 3, "kinetic_energy_and_motion": "Al 60%, O 40%"}, {"frequency_cm-1": 611, "symmetry": "E1", "area_percent_of_strongest": 2, "kinetic_energy_and_motion": "Al 71%, O 29%; stretches Al–O"}, {"frequency_cm-1": 633, "symmetry": "A", "area_percent_of_strongest": "<1", "kinetic_energy_and_motion": "Al 73%, O 27%; stretches Al–O"}, {"frequency_cm-1": 634, "symmetry": "E1", "area_percent_of_strongest": "<1", "kinetic_energy_and_motion": "Al 70%, O 30%; stretches Al–O"}, {"frequency_cm-1": 635, "symmetry": "E2", "area_percent_of_strongest": 1, "kinetic_energy_and_motion": "Al 75%, O 25%; stretches Al–O"}, {"frequency_cm-1": 647, "symmetry": "E2", "area_percent_of_strongest": 1, "kinetic_energy_and_motion": "Al 72%, O 28%; stretches Al–O"}, {"frequency_cm-1": 666, "symmetry": "E1", "area_percent_of_strongest": 3, "kinetic_energy_and_motion": "Al 73%, O 27%; stretches Al–O"}, {"frequency_cm-1": 698, "symmetry": "E2", "area_percent_of_strongest": "<1", "kinetic_energy_and_motion": "Al 60%, O 40%; stretches Al–O"}, {"frequency_cm-1": 703, "symmetry": "A", "area_percent_of_strongest": "<1", "kinetic_energy_and_motion": "Al 56%, O 44%; stretches Al–O"}, {"frequency_cm-1": 801, "symmetry": "A", "area_percent_of_strongest": "<1", "kinetic_energy_and_motion": "O 85%, Al 15%; stretches Al–O"}, {"frequency_cm-1": 814, "symmetry": "E2", "area_percent_of_strongest": 5, "kinetic_energy_and_motion": "O 72%, Al 28%; stretches Al–O"}, {"frequency_cm-1": 814, "symmetry": "E1", "area_percent_of_strongest": 1, "kinetic_energy_and_motion": "O 72%, Al 28%; stretches Al–O"}, {"frequency_cm-1": 822, "symmetry": "A", "area_percent_of_strongest": "<1", "kinetic_energy_and_motion": "O 74%, Al 26%; stretches Al–O"}, {"frequency_cm-1": 827, "symmetry": "E1", "area_percent_of_strongest": "<1", "kinetic_energy_and_motion": "O 73%, Al 27%; stretches Al–O"}, {"frequency_cm-1": 831, "symmetry": "E2", "area_percent_of_strongest": 3, "kinetic_energy_and_motion": "O 72%, Al 28%; stretches Al–O"}, {"frequency_cm-1": 837, "symmetry": "A", "area_percent_of_strongest": "<1", "kinetic_energy_and_motion": "O 73%, Al 27%; stretches Al–O"}, {"frequency_cm-1": 851, "symmetry": "E1", "area_percent_of_strongest": 1, "kinetic_energy_and_motion": "O 72%, Al 28%; stretches Al–O"}, {"frequency_cm-1": 856, "symmetry": "E2", "area_percent_of_strongest": 2, "kinetic_energy_and_motion": "O 72%, Al 28%; stretches Al–O"}, {"frequency_cm-1": 879, "symmetry": "A", "area_percent_of_strongest": "<1", "kinetic_energy_and_motion": "O 84%, Al 16%; stretches Al–O"}, {"frequency_cm-1": 888, "symmetry": "E1", "area_percent_of_strongest": "<1", "kinetic_energy_and_motion": "O 75%, Al 25%; stretches Al–O"}, {"frequency_cm-1": 889, "symmetry": "E2", "area_percent_of_strongest": "<1", "kinetic_energy_and_motion": "O 74%, Al 26%; stretches Al–O"}, {"frequency_cm-1": 897, "symmetry": "A", "area_percent_of_strongest": "<1", "kinetic_energy_and_motion": "O 81%, Al 19%; stretches Al–O"}, {"frequency_cm-1": 909, "symmetry": "E1", "area_percent_of_strongest": 2, "kinetic_energy_and_motion": "O 83%, Al 17%; stretches Al–O"}, {"frequency_cm-1": 919, "symmetry": "A", "area_percent_of_strongest": "<1", "kinetic_energy_and_motion": "O 81%, Al 19%; stretches Al–O"}, {"frequency_cm-1": 925, "symmetry": "E2", "area_percent_of_strongest": "<1", "kinetic_energy_and_motion": "O 81%, Al 19%; stretches Al–O"}], "optical_modes_by_where_symmetry_allows_them": {"Raman": "28E2", "Raman and infrared": "27A + 27E1", "neither Raman nor infrared": "28B"}, "mean_electronic_permittivity": 2.86}, "ground_state": {"method": "r²SCAN", "program": "dft", "energy_above_hull_meV_per_atom": 0, "magnetic_order": "none"}, "notes_on_the_results": {"notes": ["Its lines under 50 cm⁻¹ aren't counted among the strongest, in the shares or in the efficiencies. They lie close to the laser's own line, and their areas go nearly as the inverse square of an unsure frequency. As calculated, and in percent of the strongest line above 50 cm⁻¹, the area is 2 at 44 cm⁻¹.", "The line at 90 cm⁻¹ is 69% as strong as the strongest, so the calculation's error could make them change places.", "In the vibration at 420 cm⁻¹, with the largest move of an atom taken as 0.1 Å, the first-order changes of length include +0.02 to +0.03 Å for Al–O (1.74 to 1.76 Å long, and changing most at 1.75) and −0.10 to +0.01 Å for Ba–O (2.67 to 3.01 Å long, and changing most at 2.67).", "For the three strongest lines above 50 cm⁻¹, the sites with at least 15% of the kinetic energy are: O3 (46%) and O2 (15%) in the A line at 420 cm⁻¹; Ba2 (52%) in the E2 line at 90 cm⁻¹; O4 (29%) in the E2 line at 243 cm⁻¹. An element's sites are numbered in the structure's order.", "Polar modes are given at their transverse frequencies, with only the Raman area that is scattered within about 15 cm⁻¹ of those. Their longitudinal and oblique waves scatter at other frequencies, up to 944 cm⁻¹, and are left out of the lines, the total and the shares.", "A separate calculation of its harmonic spectrum, by frozen waves, found no imaginary mode at its own wavevectors."]}, "run_times": {"this_property": ["r²SCAN DFPT Γ-point phonons, permittivity and Born charges with their ground state (56 atoms, 3×3×3 k-mesh, further k-points of its own for the field's response): 6.1 min on 16 vCPUs (AMD EPYC).", "r²SCAN DFPT Raman tensors and χ⁽²⁾ with their ground state (56 atoms, 2×2×2 k-mesh, 12-point k-mesh for the density and further k-points of its own for the field's response): 3.5 min on 16 vCPUs (AMD EPYC).", "Together these used 2.6 vCPU-hours."]}}